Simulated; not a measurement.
{"fragment": "RuCp", "formula": "RuC5H5", "abbreviations": {"Cp": "cyclopentadienyl, C5H5"}, "face": "Ru(0001)", "about": "Part of a network of reactions for the thermal atomic layer deposition of Ru on itself. The slab was cut from the crystal at rev-vdW-DF2's lattice (a = 2.711, c = 4.276 Å), and is 6.4 Å thick, with its lowest 50% of atoms held. In rev-vdW-DF2's tests of this slab with Cl, CO and an adatom, a finer k-mesh than the energies' moved an energy of adsorption by up to 0.01 eV (0.5%), a wider cell (where the site was the same) by 0.01 eV (0.6%), and more held layers by 0.07 eV (3.3%), where the percentages are of those energies' mean size.", "method": "Plane-wave PAW DFT. rev-vdW-DF2 made the structures and vibrations, from starts that learned potentials proposed, and r²SCAN+rVV10, optB88-vdW and RPBE are single points on those structures. optB88-vdW is close kin to rev-vdW-DF2, so their agreement shows little, and RPBE has no dispersion, so it binds large fragments too weakly. A star marks what is adsorbed. Each fragment is alone in its cell on a clean face, where a film that grows is crowded and rough. Energies are electronic, with no zero-point energy unless they say so. The slab is Ru64, with its lowest 32 atoms held, in a cell of 1.02 nm² by 25 Å, with a dipole correction. Its k-mesh is 2×2 shifted for structures and 3×3 shifted for energies, which are extrapolated from a Gaussian smearing of 0.2 eV. Each energy had a search for lower electronic states. rev-vdW-DF2's also tested for a magnet, and the other methods have spin only where it found one. Free molecules and solids were relaxed in rev-vdW-DF2 too, in cells and meshes of their own, and each method has one cutoff for them and the slab. Atoms count as bonded within 1.22 times the sum of their covalent radii plus 0.1 Å, and hollows of different stacking aren't told apart. Wavenumbers are with the slab held still, so by the reduced mass the stretch of a bond to one of its atoms is too low, by up to about half where that atom is much the lighter.", "search": "The learned potential PET-MAD relaxed 64 starts, which were made by docking it at random sites. It then tried 32 changes to the lowest. Another learned potential relaxed 96 more starts. DFT relaxed 2 of the proposed structures.", "known_errors": ["Against 9 binding energies of H, O and small molecules on Ru, Rh and Ir, derived from measurements, the mean absolute error was 0.33 eV (29% of the mean size) in rev-vdW-DF2, 0.49 (43%) in r²SCAN+rVV10, 0.33 (29%) in optB88-vdW and 0.29 (25%) in RPBE. In rev-vdW-DF2, all of them were too strong. RPBE's error is mostly that of NH₃ and two alkanes, which it binds too weakly or not at all. In rev-vdW-DF2, 7 differences between them of over 0.2 eV (0.61 on average) were 25% off, and 100% had the right sign. So rev-vdW-DF2 missed our pass mark (0.2 eV and 25%, with differences under 50% off and 85% right in sign). Trends between faces are barely tested. No measured case had a halogen, a precursor or a large ligand, or was on Mo or a compound.", "In all 26 whole reactions that were checked against tabulated enthalpies (of metal halides, carbonyls and RuO₄), all four methods put the way from the gaseous precursor to the film too far uphill, by a mean 1.6 to 1.9 eV a molecule (47% to 57% of the mean size). Their spread doesn't show this error, and how it's shared among the steps is unknown.", "A random 75 early fragments were searched again, about three times as hard and from another seed. In rev-vdW-DF2 that found a state over 0.1 eV lower (3% of a mean formation energy) in 6 of them, by at most 0.8 eV. The larger ones among them had had about 50 to 65 starts on PET-MAD, where later ones have 112."], "formation_energy_eV": {"reaction": "Ru(solid) + 5 CH4(g) → Ru(Cp)* + 7.5 H2(g)", "rev-vdW-DF2": 4.95, "r²SCAN+rVV10": 5.45, "optB88-vdW": 4.89, "RPBE": 6.16, "range": "1.27 eV, 24% of their mean size (0.56 eV without RPBE)", "signs": "agree"}, "in_rev-vdW-DF2": {"bonded": "Ru to 3 Ru", "bonds_to_the_slab_Å": {"Ru1–Ru(s)": [2.44, 2.45, 2.45]}, "own_bonds_Å": {"Ru1–C2": 2.28, "Ru1–C4": 2.28, "C2–C4": 1.43, "Ru1–C6": 2.28, "C4–C6": 1.43, "Ru1–C8": 2.27, "C6–C8": 1.43, "Ru1–C10": 2.28, "C2–C10": 1.43, "C8–C10": 1.43}, "bader_charge_e": 0.12, "bader_charges_e": {"Ru1": 0.23, "C2": -0.1, "C4": -0.09, "C6": -0.1, "C8": -0.1, "C10": -0.09}, "work_function_eV": {"clean": 5.3, "with_it": 4.47}, "d_band_centre_of_the_bonded_atoms_when_clean_eV": -1.46, "largest_move_of_a_slab_atom_Å": 0.16, "wavenumbers_cm-1": "36 48 48 69 74 157 299 301 308 561 561 782 797 800 809 809 874 875 991 994 1043 1043 1102 1246 1335 1335 1404 1407 3140 3142 3153 3155 3163", "poses_and_their_eV_above_it_on_the_structures_mesh": [["Ru to 3 Ru", 0.0], ["Ru to 4 Ru; C to 2 Ru; H to 1 Ru; C to 1 Ru (×2)", 0.81]], "structure_Å": "Ru1 0.00 0.00 1.80; C2 -1.10 -0.57 3.71; H3 -2.06 -1.06 3.69; C4 -0.87 0.84 3.73; H5 -1.64 1.61 3.71; C6 0.54 1.07 3.73; H7 1.03 2.04 3.73; C8 1.19 -0.21 3.72; H9 2.26 -0.38 3.71; C10 0.18 -1.22 3.72; H11 0.35 -2.29 3.69; Ru(s) 1.48 -0.86 0.04; Ru(s) 0.01 1.70 0.05; Ru(s) -1.48 -0.87 0.04"}, "run_times": ["a search for a fragment's poses with the learned potential PET-MAD (75 atoms): 239 s on 16 vCPUs (AMD EPYC).", "relaxations with a learned potential, and not DFT (75 atoms): 17 s on one shared H100.", "rev-vdW-DF2 relaxation of a slab, 3 runs (64 to 75 atoms): 29 to 265 s each on 16 vCPUs (AMD EPYC).", "rev-vdW-DF2 single point on a slab, with a search for lower electronic states, 3 runs (64 to 75 atoms): 18 to 319 s each on 16 vCPUs (AMD EPYC).", "r²SCAN+rVV10 single point on a slab, with a search for lower electronic states, 2 runs (64 to 75 atoms): 115 to 124 s each on 16 vCPUs (AMD EPYC).", "optB88-vdW single point on a slab, with a search for lower electronic states, 2 runs (64 to 75 atoms): 35 to 59 s each on 16 vCPUs (AMD EPYC).", "RPBE single point on a slab, with a search for lower electronic states, 2 runs (64 to 75 atoms): 31 to 47 s each on 16 vCPUs (AMD EPYC).", "rev-vdW-DF2 force constants of an adsorbate by finite differences in the DFT code, 2 runs (75 atoms): 412 to 571 s each on 16 vCPUs (AMD EPYC)."]}